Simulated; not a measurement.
{"formula": "H3PO4", "space_group": "P2_1/c", "property": "relaxed structure and ground state", "method": {"name": "vdW-DF2", "program": "VASP 6.6.1", "in_general": "The crystal is relaxed with density functional theory in VASP, a plane-wave PAW code, using vdW-DF2, a nonlocal van der Waals functional, with spin. DFT starts from a learned potential's guess (PET-MAD or PET-OMat) where that lies near the starting structure, and from the starting structure too where the guess goes far. A few collinear magnetic orders are tried wherever a moment survives, and the relaxation keeps the starting symmetry unless such an order lowers it. All this is at 0 K, for perfectly ordered crystals, without zero-point energy, spin–orbit coupling or a Hubbard U. VASP gives the energies, forces and stresses, and our own optimiser moves the atoms and the cell, with the stress corrected for the finite cutoff."}, "values": {"volume_Å3_per_atom": 10.51, "density_g_per_cm3": 1.94, "formation_energy_eV_per_atom": -1.469, "band_gap_eV": 5.46, "least_direct_gap_eV": 5.46, "magnetic_order": "none"}, "structure": {"cell": {"a": 5.855, "b": 4.903, "c": 11.751, "beta": 94.58}, "sites": [["H", "4e", 0.0326, 0.1273, 0.3259], ["H", "4e", 0.2256, 0.0627, 0.9612], ["H", "4e", 0.3686, 0.0303, 0.6692], ["P", "4e", 0.2903, 0.6974, 0.8616], ["O", "4e", 0.1801, 0.0967, 0.3744], ["O", "4e", 0.2168, 0.6698, 0.2483], ["O", "4e", 0.2204, 0.6369, 0.4699], ["O", "4e", 0.4419, 0.1582, 0.616]], "relaxed_in": "vdW-DF2", "starting_structure": "a calculated one from the Materials Project", "before_relaxation": {"space_group": "P2_1/c", "cell": {"a": 5.748, "b": 4.732, "c": 11.495, "beta": 95.8}, "sites": [["H", "4e", 0.0158, 0.1349, 0.3232], ["H", "4e", 0.2243, 0.0757, 0.9522], ["H", "4e", 0.3652, 0.0075, 0.6711], ["P", "4e", 0.2914, 0.6886, 0.8609], ["O", "4e", 0.1715, 0.1027, 0.3732], ["O", "4e", 0.2171, 0.6781, 0.2443], ["O", "4e", 0.2274, 0.6299, 0.4655], ["O", "4e", 0.4427, 0.1413, 0.618]]}}, "notes_on_the_results": {"notes": ["Relaxed H₃PO₄: space group P2_1/c, 32 atoms in the primitive cell, 10.51 Å³ per atom, 1.94 g/cm³", "Neighbours: H1 and H3 have 1 O at 1.01 Å, and face 1 O at 1.65 to 1.66 Å (O–H···O 173 to 177°). H2 has 1 O at 0.98 Å, and faces 1 O at 1.96 Å (O–H···O 154°). P has 4 O (1 at 1.51, 1 at 1.58 and 2 at 1.59 Å). O1, O3 and O4 have 1 H at 0.98 to 1.01 Å and 1 P at 1.58 to 1.59 Å. O2 has 1 P at 1.51 Å.", "The strongest bonds, judged by their lengths, form separate H₃PO₄ groups, and the shortest contact between those is H–O at 1.65 Å. Between atoms other than H it is O–O at 2.66 Å.", "Formation energy: −1.469 eV per atom, from H₂ molecules, black P (space group Cmce; measured enthalpies usually start from red P or else from white P, which lies higher) and O₂ molecules.", "Magnetism: no moments survive from a start with parallel spins.", "Band gap (vdW-DF2): 5.46 eV, direct, at Γ."]}, "run_times": {"this_calculation": ["The learned potential PET-MAD, first guess at the structure, which DFT may not use (32 atoms): 15 s on 4 vCPUs (Intel Xeon).", "VASP, vdW-DF2 single point (32 atoms, 18 k-points, spin-polarised, light settings): 59 s on 32 vCPUs (AMD EPYC).", "The learned potential PET-OMat, finite-difference Hessian to precondition DFT's relaxation, 2 runs (32 atoms): 11 to 13 s each on 4 vCPUs (Intel Xeon).", "VASP, vdW-DF2 relaxation, 2 runs (32 atoms): 4.3 min (60 k-points, 3 steps) and 5.3 min (18 k-points, 9 steps) on 32 vCPUs (AMD EPYC).", "VASP, vdW-DF2 single point with band energies (32 atoms, 32 k-points, bands at 99 k-points): 3.8 min on 32 vCPUs (AMD EPYC).", "Together these used 7.7 vCPU-hours."]}}